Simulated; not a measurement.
{"formula": "Cs3BeCl5", "space_group": "I4/mcm", "property": "effective masses", "method": {"name": "r²SCAN+rVV10 without spin–orbit coupling or phonons, as the bare bands' conductivity masses, averaged over each edge's carriers at 300 K", "program": "The DFT code and BoltzTraP2 26.3.1", "known_error": "We have no test on bands as narrow as its holes', whose masses depend strongly on the functional, and whose real carriers often hop as small polarons, while in our tests the electrons' masses of 12 semiconductors were 8% off HSE06's."}, "notes": ["A carrier's mass is the harmonic mean over directions.", "The distance to the next band is the least at one k-point, among the states within 0.1 eV of the edge.", "Coordinates of k are in the reciprocal axes of the conventional cell.", "The remaining notes are on the crystal's structure and ground state.", "The gap of a halide in r²SCAN+rVV10 is typically 25 to 35% too narrow, by our tests."], "structure": {"cell": {"a": 9.078, "c": 13.807}, "sites": [["Cs", "4a", 0, 0, 0.25], ["Cs", "8h", 0.1671, 0.6671, 0], ["Be", "4b", 0, 0.5, 0.25], ["Cl", "4c", 0, 0, 0], ["Cl", "16l", 0.1298, 0.6298, 0.3346]], "relaxed_in": "r²SCAN+rVV10", "starting_structure": "a calculated one from the Alexandria database"}, "values": {"electron_mass_mₑ": 0.4, "electron_masses_by_direction_mₑ": {"in the ab plane": 0.4, "along c": 0.39}, "electron_density_of_states_mass_mₑ": 0.39, "effective_density_of_conduction_states_at_300_K_per_cm3": 6.1e+18, "conduction_bottom_at": "Γ", "distance_to_the_next_conduction_band_eV": 0.7, "hole_mass_mₑ": 3.3, "hole_masses_by_direction_mₑ": {"in the ab plane": 3.2, "along c": 3.6}, "hole_density_of_states_mass_mₑ": 14, "effective_density_of_valence_states_at_300_K_per_cm3": 1.3e+21, "valence_top_at": "zone-boundary point k = (0, 0, 1)", "distance_to_the_next_valence_band_eV": 0.0}, "ground_state": {"method": "r²SCAN+rVV10", "program": "dft", "energy_above_hull_meV_per_atom": 3, "magnetic_order": "none"}, "notes_on_the_results": {"notes": ["The valence band comes within 0.02 eV of its top at Γ too."]}, "run_times": {"this_property": ["r²SCAN+rVV10 single point with band energies, 5 runs (18 atoms, 16 k-points): from 7 s (bands at 18 k-points) to 58 s (bands at 320 k-points) on 16 vCPUs (AMD EPYC), summing to 2.3 min.", "r²SCAN+rVV10 single point with band energies (18 atoms, 16 k-points, bands at 3 k-points): 8 s on 4 vCPUs (AMD EPYC).", "BoltzTraP2, band interpolation and Boltzmann transport (18 atoms, 9 bands, 356 irreducible k-points): 11 s on 4 vCPUs (AMD EPYC).", "Together these used 38 vCPU-minutes."]}}